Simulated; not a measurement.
{"formula": "Nb6FeNi", "space_group": "Pm-3", "property": "magnetic ordering temperature, exchange couplings and magnons", "method": {"name": "r²SCAN linear response, with a classical Monte Carlo", "program": "The DFT code and UppASD 6.0.2"}, "notes": ["The spins are turned slightly, with all the electrons free to relax, and the energy is mapped on E = −Σ J e·e over pairs of unit vectors, so a positive J favours parallel spins.", "The response is on a k-mesh of 343 points, with 172 empty bands and a smearing of 0.1 eV.", "The Curie–Weiss temperature is much rougher than an ordering temperature, and can have the wrong sign where couplings compete.", "A coupling's neighbours are the number of such pairs that an atom of its first site has, on average.", "The remaining notes are on the crystal's structure and ground state.", "r²SCAN puts the magnetic metals Cr, Fe and Co too low in energy beside many of their compounds, so one that has been made can seem unstable, most of all where that element is among its competing phases.", "r²SCAN can give a metal moments that are too large, or that the real one lacks, and can choose the wrong order."], "caution": "Some of these results are doubtful; see the notes after them.", "structure": {"cell": {"a": 5.088}, "sites": [["Nb", "6f", 0.2491, 0, 0.5], ["Fe", "1a", 0, 0, 0], ["Ni", "1b", 0.5, 0.5, 0.5]], "relaxed_in": "r²SCAN", "starting_structure": "a guess, made by putting other elements into another crystal's structure, and relaxing or resizing it with learned potentials"}, "values": {"neel_temperature_K": 353, "mean_field_temperature_K": 446, "curie_weiss_temperature_K": -220, "model_keeps_the_order": true, "magnon_bandwidth_meV": 101, "fastest_magnon_speed_km_per_s": 40, "mean_spins_within_spheres_μB": {"Fe": 2.51}, "chief_couplings": [{"pair": "Fe–Fe", "distance_Å": 5.09, "neighbours": 6, "spins": "opposed", "J_meV": -14.1}, {"pair": "Fe–Fe", "distance_Å": 7.19, "neighbours": 12, "spins": "parallel", "J_meV": 2.7}, {"pair": "Fe–Fe", "distance_Å": 10.18, "neighbours": 6, "spins": "parallel", "J_meV": -1.2}]}, "ground_state": {"method": "r²SCAN", "program": "dft", "energy_above_hull_meV_per_atom": 56, "magnetic_order": "antiferromagnetic"}, "notes_on_the_results": {"notes": ["In this calculation it is a metal.", "All of one atom's couplings add up to: Fe +115 meV. In such a sum each counts as positive where it favours this order. The model fades them out between 7 and 14 Å, and each sum is of the faded ones, though the chief couplings are given whole. In the model, parallel spins lie 86 meV per spin above this order, with the structure held.", "In the model this order is stable against every small turn, so no spiral, canting or other order lies lower.", "The magnons are from linear spin-wave theory without anisotropy. The higher magnons would be broadened by the electrons' spin flips."]}, "run_times": {"this_property": ["r²SCAN single point (16 atoms, 4×4×4 k-mesh, spin-polarised, light settings): 11 s on 4 vCPUs (AMD EPYC).", "r²SCAN single point with exchange couplings (16 atoms, 7×7×7 k-mesh, spin-polarised): 7.4 min on 16 vCPUs (AMD EPYC).", "UppASD, classical Heisenberg Monte Carlo temperature scan with the model's ground state and spin waves (2 spins and 80 couplings per cell, supercells of some thousands of spins): 26 s on 16 vCPUs (AMD EPYC).", "Together these used 2.1 vCPU-hours."]}}